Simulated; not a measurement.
{"series": "cyclo[CH(O)CHCHCHCHCH]* + O* → cyclo[CCHCHCH(O)CHCH]* + OH*, on the clean faces of conductors", "what_changes": "the face", "about": "These values are gathered from the members' own records, and the series may have further members that aren't given here. A pair of members is compared in the methods that have both. The methods disagree on it if two put it in opposite orders, each by more than any stated margin, and it's otherwise too close to tell if one is within that margin. Signs are counted likewise. A percentage is null where the mean size is within the margin. Agreement between methods doesn't show that they're right.", "quantities": [{"quantity": "the reaction's energy, in eV", "methods_and_checks": ["Plane-wave PAW DFT. rev-vdW-DF2 made the structures and vibrations, from starts that learned potentials proposed, and r²SCAN+rVV10, optB88-vdW and RPBE are single points on those structures. optB88-vdW is close kin to rev-vdW-DF2, so their agreement shows little, and RPBE has no dispersion, so it binds large fragments too weakly. A star marks what is adsorbed. Each fragment is alone in its cell on a clean face, where a film that grows is crowded and rough. Energies are electronic, with no zero-point energy unless they say so. Against 9 binding energies of H, O and small molecules on Ru, Rh and Ir, derived from measurements, the mean absolute error was 0.33 eV (29% of the mean size) in rev-vdW-DF2, 0.49 (43%) in r²SCAN+rVV10, 0.33 (29%) in optB88-vdW and 0.29 (25%) in RPBE. In rev-vdW-DF2, all of them were too strong. RPBE's error is mostly that of NH₃ and two alkanes, which it binds too weakly or not at all. In rev-vdW-DF2, 7 differences between them of over 0.2 eV (0.61 on average) were 25% off, and 100% had the right sign. So rev-vdW-DF2 missed our pass mark (0.2 eV and 25%, with differences under 50% off and 85% right in sign). Trends between faces are barely tested. No measured case had a halogen, a precursor or a large ligand, or was on Mo or a compound."], "members": [{"member": "Ir(100)", "rev-vdW-DF2": -0.08, "r²SCAN+rVV10": -0.2, "optB88-vdW": -0.01, "RPBE": -0.08}, {"member": "Mo(110)", "rev-vdW-DF2": 1.18, "r²SCAN+rVV10": 1.21, "optB88-vdW": 1.23, "RPBE": 1.24}], "agreement": {"margin": 0.05, "all methods but RPBE": {"on_each_member's_sign": {"agree": 1, "disagree": 0, "too_close_to_tell": 1}, "on_each_pair's_order": {"agree": 1, "disagree": 0}}, "all methods": {"on_each_member's_sign": {"agree": 1, "disagree": 0, "too_close_to_tell": 1}, "on_each_pair's_order": {"agree": 1, "disagree": 0}}, "r²SCAN+rVV10 against rev-vdW-DF2": {"on_each_member's_sign": {"agree": 2, "disagree": 0}, "on_each_pair's_order": {"agree": 1, "disagree": 0}, "mean_difference": -0.045, "mean_absolute_difference_as_percent_of_the_mean_size": 11.9, "mean_absolute_difference_in_changes_between_members_as_percent_of_their_mean_size": 11.9}, "optB88-vdW against rev-vdW-DF2": {"on_each_member's_sign": {"agree": 1, "disagree": 0, "too_close_to_tell": 1}, "on_each_pair's_order": {"agree": 1, "disagree": 0}, "mean_difference": 0.06, "mean_absolute_difference_as_percent_of_the_mean_size": 9.5, "mean_absolute_difference_in_changes_between_members_as_percent_of_their_mean_size": 1.6}, "RPBE against rev-vdW-DF2": {"on_each_member's_sign": {"agree": 2, "disagree": 0}, "on_each_pair's_order": {"agree": 1, "disagree": 0}, "mean_difference": 0.03, "mean_absolute_difference_as_percent_of_the_mean_size": 4.8, "mean_absolute_difference_in_changes_between_members_as_percent_of_their_mean_size": 4.8}}}, {"quantity": "the barrier, as the rise from the reactants to the highest of them, the top and the products, in eV", "methods_and_checks": ["Plane-wave PAW DFT. rev-vdW-DF2 made the structures and vibrations, from starts that learned potentials proposed, and r²SCAN+rVV10, optB88-vdW and RPBE are single points on those structures. optB88-vdW is close kin to rev-vdW-DF2, so their agreement shows little, and RPBE has no dispersion, so it binds large fragments too weakly. A star marks what is adsorbed. Each fragment is alone in its cell on a clean face, where a film that grows is crowded and rough. Energies are electronic, with no zero-point energy unless they say so. Against 15 barriers of small molecules on Ru, Rh, Ir and NiAl, derived from measurements (three are those of functionals that match molecular beams, one of them RPBE), the mean absolute error was 0.41 eV (46% of the mean size) in rev-vdW-DF2, 0.50 (55%) in r²SCAN+rVV10, 0.35 (39%) in optB88-vdW and 0.16 (18%) in RPBE. On average rev-vdW-DF2 put the 7 from the gas 0.56 eV (77%) too low, the 5 splittings on the surface 0.29 eV (31%) too low and the 3 recombinations 0.28 eV (22%) too high. In rev-vdW-DF2, 29 differences between them of over 0.2 eV (0.87 on average) were 58% off, and 86% had the right sign. So rev-vdW-DF2 missed our pass mark (0.2 eV and 25%, with differences under 50% off and 85% right in sign). RPBE met it. Trends between faces are barely tested. No measured case had a halogen, a precursor or a large ligand, or was on Mo or a silicide."], "members": [{"member": "Ir(100)", "note": "The minimum just before the top, with the reactants side by side, lies 0.18 eV below them apart, so the barrier from there is that much higher.", "rev-vdW-DF2": 1.27, "r²SCAN+rVV10": 1.34, "optB88-vdW": 1.32, "RPBE": 1.32}, {"member": "Mo(110)", "rev-vdW-DF2": 1.72, "r²SCAN+rVV10": 1.8, "optB88-vdW": 1.76, "RPBE": 1.76}], "agreement": {"margin": 0.05, "all methods but RPBE": {"on_each_member's_sign": {"agree": 2, "disagree": 0}, "on_each_pair's_order": {"agree": 1, "disagree": 0}}, "all methods": {"on_each_member's_sign": {"agree": 2, "disagree": 0}, "on_each_pair's_order": {"agree": 1, "disagree": 0}}, "r²SCAN+rVV10 against rev-vdW-DF2": {"on_each_member's_sign": {"agree": 2, "disagree": 0}, "on_each_pair's_order": {"agree": 1, "disagree": 0}, "mean_difference": 0.075, "mean_absolute_difference_as_percent_of_the_mean_size": 5.0, "mean_absolute_difference_in_changes_between_members_as_percent_of_their_mean_size": 2.2}, "optB88-vdW against rev-vdW-DF2": {"on_each_member's_sign": {"agree": 2, "disagree": 0}, "on_each_pair's_order": {"agree": 1, "disagree": 0}, "mean_difference": 0.045, "mean_absolute_difference_as_percent_of_the_mean_size": 3.0, "mean_absolute_difference_in_changes_between_members_as_percent_of_their_mean_size": 2.2}, "RPBE against rev-vdW-DF2": {"on_each_member's_sign": {"agree": 2, "disagree": 0}, "on_each_pair's_order": {"agree": 1, "disagree": 0}, "mean_difference": 0.045, "mean_absolute_difference_as_percent_of_the_mean_size": 3.0, "mean_absolute_difference_in_changes_between_members_as_percent_of_their_mean_size": 2.2}}}]}